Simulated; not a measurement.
{"property": "core-level binding energies and their shifts (XPS)", "surface": "bare Ge(100), with buckled dimers (p(2×2))", "species": "AlMe3 (trimethylaluminium), after a reaction on the surface. It is split into C2H6Al (bonded to the surface's Ge) and CH3 (bonded to the surface's Ge). Within the adsorbate 1 Al–C bond opened.", "structure_from": "r²SCAN+rVV10 in our DFT code relaxed it, after a search with a learned potential. That search was for the whole adsorbate and met this product on the way, so other products may lie lower, and the barrier to it wasn't calculated. In that functional it lies at -1.95 eV from the clean slab and the free adsorbate.", "series": ["Core levels of the products of the adsorption of the methylaluminium chlorides on bare Ge(100), with buckled dimers (p(2×2)), changing the number of Cl", "Core levels of the products of the adsorption of compounds of Al on bare Ge(100), with buckled dimers (p(2×2)), changing the ligands", "Core levels of the products of the adsorption of the compounds MMe3 on bare Ge(100), with buckled dimers (p(2×2)), changing the central atom M", "Core levels of the products of the adsorption of AlMe3 on the bare (100) faces of group IV, changing the crystal", "Core levels of the products of the adsorption of AlMe3 on Ge(100), changing how the surface is ended"], "slab": "The slab was cut from the bulk crystal, with 7 atomic layers and an H-capped back. The lowest 2 layers and their H are held. Here its cell has 56 Ge, 25 H, Al and 3 C in all, on 1.28 nm², which makes 0.78 of the added species per nm². The p(2×2) buckling stands in for the real face's closely related c(4×2).", "definition": "A binding energy is the energy that takes one electron out of that atom's core shell, with the other electrons relaxed and the nuclei held, as in the main line of an X-ray photoelectron spectrum (XPS). It counts from the clean face's vacuum level, with the substrate's own lines held where they are on the clean face, as spectra are aligned in practice. A measured spectrum counts from the sample's Fermi level, and so lies several eV lower, so it's the distances between the lines here, the substrate's included, that compare with one. A shift is this line less the other, so that a positive one is a higher binding energy. Its initial-state part is the change in the depth of the shell's Kohn–Sham level without a hole, and its final-state part is the rest, which is negative where the hole is better screened. Satellites, multiplets and vibrations are left out.", "method": "Plane-wave PAW DFT in VASP 6.6.1, in r²SCAN, HSE06 and PBEsol, all on that one structure, with a cutoff of 450 eV, real-space projectors, Gaussian smearing of 0.05 eV, a shifted 2×2 mesh, and the Coulomb kernel cut off across the vacuum. The PAW files are Ge_d, H, Al_GW and C. Each energy is the difference of two self-consistent total energies, with and without the hole (ΔSCF). The hole is spherical and has no spin, and the rest of the core is frozen. The runs have no spin. The electron leaves the slab. Our own classical correction turns the thin slab, with a hole in every cell, into a thick solid with one hole. It treats the hole as a charge in a layered dielectric (after Komsa and Pasquarello, Phys. Rev. Lett. 110, 095505, 2013), whose permittivity is the slab's own answer to a field in r²SCAN. With a hole the bands' fillings are held, with few or no empty bands, so VASP's warnings of too few bands and of their order are expected. The energy is minimised until a step gains under 3 meV, or for at most 16 steps (twice, if those still gain over 30), in PBEsol from the ground state's orbitals, and then in each other functional from the last one's. That aims at the state which grows out of the ground state, though where the hole pulls an empty level down, electrons can drift into it. Ge's 3d shell is in the valence, so a hole in its 3p shell stands in for one in 3d. HSE06 took one point of that mesh, plus r²SCAN's change from there to the whole mesh. Charges are Bader's, from critic2, and count the hole's own. They're only a rough guide to a shift, since a hole makes its atom's basin swell, and the border between two atoms of one element moves easily. So a species' gain of Bader electrons overstates what the hole draws from the slab, most of all where its atom is bonded to the surface. A bond here is a distance within about 0.4 Å of the sum of two covalent radii. For H that is 0.3 Å, so a line's fragment may be named without an H that bridges to the surface.", "scale": "The calculation gives only differences, so each functional is made to match one measured line of each element, which no shift depends on: Al 2p3/2 at 72.7 eV from the Fermi level in aluminium (as given by Preobrajenski et al., 2021), with HSE06 made to match r²SCAN on AlCl3 gas instead; C 1s at 290.84 eV in CH4 gas (as given by Wang and Chong, 2025); Ge 3d5/2 at 36.85 eV in GeH4 gas (our estimate from the unresolved doublet's 36.9 eV in Perry and Jolly, 1973, on a later calibration). ", "known_errors": "Our lab check was on bare and ended faces of Si, Ge, diamond and SiC, small organic molecules on Si and Ge, and bare III–V faces. r²SCAN missed 31 measured shifts between two lines of one element in one sample by 0.12 eV on average, or 25% of their mean size (HSE06 by 0.12 eV and PBEsol by 0.14 eV), and by 0.6 at most, and had the right sign in 24 of the 25 of 0.2 eV or more. It missed 6 distances between lines of unlike elements by 0.17 eV on average, or 0.06% (HSE06 by 0.16 eV and PBEsol by 0.24 eV), and by 0.3 at most. In a change of those from one species or surface to another it missed by 0.23 eV, or 25% of the changes' mean size. That met our own marks. It had no case like this one, with such a species on this sort of substrate, so these values' errors may be larger. The scale of Al is set in a metallic crystal, and carries over to other materials less well. On such scales r²SCAN's binding energies of gases were off from measurements by -0.1 to +0.1 eV for Sn, -1.2 to -0.3 eV for Ti, -1.1 to -0.3 eV for Cr, +0.3 to +0.4 eV for Fe and +0.2 to +0.9 eV for Co (at most 0.3%), and no other element was tested. A distance between such a line and another element's has that error too, and shifts between like compounds should be surer. On the molecules by which we chose the PAW files, r²SCAN's shifts differed on average from those of all-electron PySCF, whose whole core relaxes, by 0.15 eV for Al (6%; 6 molecules; 0.09 eV in the final-state part alone), 0.05 eV for C (1%; 10 molecules; 0.03 eV in the final-state part alone) and 0.04 eV for Ge (1%; 5 molecules; 0.10 eV in the final-state part alone). In tests on a few insulators and semiconductors, a line moved by 0.03 eV on average and 0.16 at most with the holes twice as far apart, at the same coverage (21 holes, in PBEsol); by 0.03 eV on average and 0.10 at most with a thicker slab (9 holes, in PBEsol); by 0.01 eV on average and 0.08 at most with a finer k-mesh (15 holes, in PBEsol); by 0.03 eV on average and 0.13 at most with a cutoff of 600 eV and exact projectors (9 holes, in r²SCAN). No shift of a surface species from a free molecule was checked against measurements, and such a one also has the error of the face's vacuum level. The lines are for this coverage, and include the field of the species in the other cells. In three PBEsol tests outside metals, a quarter of the coverage moved a line by 0.14 to 0.37 eV, or 14 to 27% of the species' change to the vacuum level. A line also depends on its structure: bonds 0.02 Å shorter moved one molecule's Hf 4f by 0.22 eV.", "substrate": {"about": "Its own lines are of a hole on one atom near the clean slab's middle, which is only 4 Å under its outermost atoms, moved by their initial-state shifts to the mean of that element's atoms there.", "binding_energy_eV": {"Ge 3d5/2": {"r²SCAN": 33.8, "HSE06": 33.82, "PBEsol": 33.82}}, "standard_deviation_of_those_atoms'_levels_in_r²SCAN_eV": {"Ge": 0.07}, "electronic_permittivity_in_the_slab's_middle_in_r²SCAN": 16.5, "change_of_the_vacuum_level_from_the_clean_face's_in_r²SCAN_eV": -0.39}, "lines": [{"line": "Al 2p3/2", "atom": "Al1", "which_is": "Al in C2H6Al, bonded to 2 C, and to Ge of the surface", "atoms_like_it_with_itself": 1, "bond_lengths_ang": {"C": [1.95, 1.96], "surface Ge": [2.44]}, "height_over_the_clean_face's_outermost_heavy_atom_ang": 1.3, "binding_energy_eV": {"r²SCAN": 77.94, "HSE06": 77.91, "PBEsol": 77.84}, "shifts": [{"from": "free AlMe3's Al bonded to 3 C", "eV": {"r²SCAN": -1.4, "HSE06": -1.4, "PBEsol": -1.48}, "initial-state_part_in_r²SCAN_eV": 1.26, "final-state_part_in_r²SCAN_eV": -2.66}], "in_r²SCAN": {"bader_charge_without_and_with_the_hole_e": [2.1, 1.5], "species'_gain_of_bader_electrons_with_the_hole": 1.08, "correction_for_the_hole's_images_already_included_eV": 2.43}}, {"line": "C 1s", "atom": "C2", "which_is": "C in CH3, bonded to 3 H, and to Ge of the surface", "atoms_like_it_with_itself": 1, "bond_lengths_ang": {"H": [1.09, 1.09, 1.09], "surface Ge": [1.97]}, "height_over_the_clean_face's_outermost_heavy_atom_ang": 1.4, "binding_energy_eV": {"r²SCAN": 288.57, "HSE06": 288.56, "PBEsol": 288.59}, "shifts": [{"from": "free AlMe3's C bonded to 3 H and Al", "eV": {"r²SCAN": -0.88, "HSE06": -0.92, "PBEsol": -0.95}, "initial-state_part_in_r²SCAN_eV": 1.37, "final-state_part_in_r²SCAN_eV": -2.25}], "in_r²SCAN": {"bader_charge_without_and_with_the_hole_e": [-0.26, -1.2], "species'_gain_of_bader_electrons_with_the_hole": 0.43, "correction_for_the_hole's_images_already_included_eV": 2.51}}, {"line": "C 1s", "atom": "C3", "which_is": "C in C2H6Al, bonded to 3 H and Al", "atoms_like_it_with_itself": 2, "bond_lengths_ang": {"H": [1.09, 1.09, 1.1], "Al": [1.95]}, "height_over_the_clean_face's_outermost_heavy_atom_ang": 2.4, "binding_energy_eV": {"r²SCAN": 288.44, "HSE06": 288.45, "PBEsol": 288.45}, "shifts": [{"from": "free AlMe3's C bonded to 3 H and Al", "eV": {"r²SCAN": -1.02, "HSE06": -1.03, "PBEsol": -1.09}, "initial-state_part_in_r²SCAN_eV": 0.83, "final-state_part_in_r²SCAN_eV": -1.85}], "in_r²SCAN": {"bader_charge_without_and_with_the_hole_e": [-0.75, -1.41], "species'_gain_of_bader_electrons_with_the_hole": 0.25, "range_of_the_like_atoms'_initial-state_shifts_from_this_one_eV": [0.0, 0.07], "correction_for_the_hole's_images_already_included_eV": 2.72}}, {"line": "Ge 3d5/2", "atom": "Ge4", "which_is": "surface Ge bonded to 3 Ge, and to C of the species", "atoms_like_it_with_itself": 1, "bond_lengths_ang": {"Ge": [2.46, 2.46, 2.51], "species C": [1.97]}, "height_over_the_clean_face's_outermost_heavy_atom_ang": -0.4, "binding_energy_eV": {"r²SCAN": 33.75, "HSE06": 33.79, "PBEsol": 33.77}, "shifts": [{"from": "the substrate's own line", "eV": {"r²SCAN": -0.05, "HSE06": -0.03, "PBEsol": -0.05}, "initial-state_part_in_r²SCAN_eV": -0.2, "final-state_part_in_r²SCAN_eV": 0.15}], "in_r²SCAN": {"bader_charge_without_and_with_the_hole_e": [0.4, 0.07], "correction_for_the_hole's_images_already_included_eV": 2.23}}, {"line": "Ge 3d5/2", "atom": "Ge5", "which_is": "surface Ge bonded to 3 Ge, and to Al of the species", "atoms_like_it_with_itself": 1, "bond_lengths_ang": {"Ge": [2.46, 2.51, 2.53], "species Al": [2.44]}, "height_over_the_clean_face's_outermost_heavy_atom_ang": -0.3, "binding_energy_eV": {"r²SCAN": 33.59, "HSE06": 33.65, "PBEsol": 33.64}, "shifts": [{"from": "the substrate's own line", "eV": {"r²SCAN": -0.21, "HSE06": -0.17, "PBEsol": -0.19}, "initial-state_part_in_r²SCAN_eV": -0.25, "final-state_part_in_r²SCAN_eV": 0.04}], "in_r²SCAN": {"bader_charge_without_and_with_the_hole_e": [-0.55, -0.76], "correction_for_the_hole's_images_already_included_eV": 2.25}}], "agreement_of_the_functionals": {"shifts_whose_sign_they_agree_on": 4, "shifts_whose_sign_they_disagree_on": 0, "other_shifts_within_0.1_eV_of_zero_in_one_or_more": 1, "their_mean_span": "0.06 eV, or 8% of the shifts' mean size"}, "clean_face's_top_atoms'_binding_energies_in_r²SCAN_eV": ["Ge bonded to 3 Ge, 0.0 Å deep: 33.29", "Ge bonded to 4 Ge, 1.6 Å deep: 33.65", "Ge bonded to 3 Ge, 0.8 Å deep: 33.86"], "structure": {"about": "In Å, with z along the outward normal. The atoms with lines are numbered, and the rest of the species and the slab's nearest atoms follow.", "cell_ang": [[11.313, 0.0, 0.0], [0.0, 11.313, 0.0], [0.0, 0.0, 24.0]], "atoms": ["Al1 0.00 0.00 0.00", "C2 -4.02 2.54 0.09", "C3 0.52 1.54 1.08", "Ge4 -3.53 2.05 -1.76", "Ge5 -1.81 0.23 -1.62", "H 1.59 1.74 0.99", "H 0.34 1.32 2.14", "H -0.02 2.46 0.84", "H -4.78 3.33 0.06", "H -3.14 2.91 0.62", "H -4.43 1.67 0.61", "C 0.89 -1.73 0.16", "H 0.52 -2.45 -0.57", "H 1.97 -1.63 0.05", "H 0.71 -2.16 1.16", "Ge -5.38 0.95 -2.96", "Ge -2.44 3.90 -2.95", "Ge -2.62 -1.64 -3.00", "Ge 0.12 1.10 -3.01", "Ge 2.36 7.46 -2.16", "Ge 0.96 3.23 -2.16", "Ge 3.24 9.59 -2.97", "Ge 0.22 6.58 -2.95", "Ge -0.75 4.90 -1.36", "Ge 4.91 10.58 -1.37"]}, "run_times": ["the ground state of a slab in VASP, in PBEsol and then r²SCAN, with its answer to a field (85 atoms): 1,358 s on 16 vCPUs (AMD EPYC).", "the ground state of a slab in VASP, in PBEsol and then r²SCAN and then HSE06 (85 atoms): 2,374 s on 16 vCPUs (Intel Xeon).", "a core hole of a slab in VASP, in PBEsol and then r²SCAN, 5 runs (85 atoms): 566 to 973 s each on 16 vCPUs (AMD EPYC, Intel Xeon).", "a core hole of a slab in VASP, in PBEsol and then r²SCAN and then HSE06, 5 runs (85 atoms): 1,452 to 2,340 s each on 16 vCPUs (AMD EPYC, Intel Xeon)."]}